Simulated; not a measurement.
{"formula": "LaY2Cu2Ga2", "space_group": "R-3m", "property": "optical response and colour of a metal", "method": {"name": "r²SCAN", "program": "dft", "known_error": "In our tests on 21 metals, its reflectance near 633 nm missed the measured one by 4 percentage points in the median, but by 19 to 28 in copper, TiN and AuAl₂, and in an earlier test by 38 in VN."}, "notes": ["The spectrum is that of independent particles, without local fields or spin–orbit coupling. The free electrons' damping isn't calculated, but taken as 0.1 eV. The transitions between bands are smeared by 0.1 eV, and their lifetimes, which would smooth peaks and dips, are left out.", "A reflectance is a flat surface's at normal incidence, and the colour is that of its mirror reflection in daylight. They and ε are means over polarisations. The film is free-standing and has that mean ε, and the sunlight is AM1.5G. The sphere is far smaller than the wavelength, and a value for a range is a mean over photon energy.", "r²SCAN puts the filled d bands of Cu too high, so any transitions from them begin too low, in a true metal by some tenths of an eV. r²SCAN misplaces the f levels of La, so the transitions from or to them are unreliable.", "The lowest plasmon is taken as the first energy at which ε₁ rises through zero with an ε₂ under 2, or under 5 if that zero is sharp. The strongest peak of energy loss can lie far higher. Over 8 eV ε₁ often grazes zero, so the plasmon can be many eV wide, and another zero could have counted. Its energy hasn't been tested against measurement."], "structure": {"cell": {"a": 4.417, "c": 28.221}, "sites": [["La", "3a", 0, 0, 0], ["Y", "6c", 0, 0, 0.1254], ["Cu", "6c", 0, 0, 0.407], ["Ga", "6c", 0, 0, 0.2572]], "relaxed_in": "r²SCAN", "starting_structure": "a calculated one from the Alexandria database"}, "values": {"unscreened_plasma_energy_of_free_electrons_eV": 2.2, "least_unscreened_plasma_energy_over_polarisations_eV": 2.08, "polarisation_of_plasmon_and_onset": "none, as they are those of the mean ε", "lowest_plasmon_eV": 12.6, "interband_onset_eV": null, "reflectance_percent": {"450 nm": 44, "550 nm": 51, "633 nm": 53, "650 nm": 53}, "permittivity_at_633_nm": {"ε1": 1.1, "ε2": 21}, "interband_ε2": {"0.5 eV": 37, "0.75 eV": 23, "1 eV": 30, "1.25 eV": 31, "1.5 eV": 23, "2 eV": 20, "3 eV": 11, "5 eV": 7.6}, "colour_CIELAB": {"L*": 77, "a*": 2, "b*": 7, "C*": 8}, "sunlight_absorbed_by_an_opaque_piece_percent": 48, "daylight_through_a_10_nm_film_percent": 29, "width_of_hyperbolic_range_eV": 0.0, "absorption_of_a_small_sphere_in_water_um2_per_um3": {"400 to 700 nm": 18, "700 to 1350 nm": 5.1}, "mean_interband_ε2_from_800_to_2500_nm": 28}, "ground_state": {"method": "r²SCAN", "program": "dft", "energy_above_hull_meV_per_atom": 72, "magnetic_order": "none"}, "notes_on_the_results": {"notes": ["The free electrons' plasma energy is 2.20 eV (2.3 across c and 2.1 along c). The mean ε₁ first rises through zero at 0.27 eV, but with an ε₂ of 43 that is too damped to count as a plasmon. The lowest zero that is sharp, or has little loss, is the plasmon at 12.60 eV. By axis, the lowest plasmons are: none under 8 eV (a zero at 0.33 eV is too damped) across c and 6.93 eV (a zero at 0.22 eV is too damped) along c.", "Up to 8 eV, the mean ε₂ of the transitions between bands has local peaks of 38 at 0.5 eV and 31 at 1.1 eV. It is already over 1 at 0.3 eV, the lowest energy that is looked at, so no onset is given. A clear window, in which it stays under 1 just above the plasmon, is looked for only where the plasmon lies under 5 eV.", "At 633 nm, by axis, ε is −0.41 + 21i across c and 4.0 + 21i along c. Depending on the polarisation, it reflects 54% across c and 51% along c, a contrast of 3 points.", "The absorption of a small sphere of it in water has no strong, clear peak between 0.5 and 5 eV, but rises to 70 μm² per μm³ by 5 eV. The sphere's plasmon needs ε₁ near −3.5 and a small ε₂.", "From 2.71 eV to 4.21 eV, ε₁ is negative for one polarisation and positive for another, and that is the widest of several such stretches. But to count as hyperbolic it has to be larger in size than ε₂ in both, and no such range is 0.05 eV wide. Within that stretch it comes nearest at 3.64 eV, where ε is 2.4 + 9.9i across c and −3.2 + 10i along c."]}, "run_times": {"this_property": ["r²SCAN single point with independent-particle optics (7 atoms, 400 k-points, 117 bands, k·p interpolation between the k-points): 37 s on 4 vCPUs (AMD EPYC)."]}}